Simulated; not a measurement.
{"formula": "Ge(BF4)2", "space_group": "C2/m", "property": "effective masses", "method": {"name": "r²SCAN+rVV10 without spin–orbit coupling or phonons, as the bare bands' conductivity masses, averaged over each edge's carriers at 300 K", "program": "The DFT code and BoltzTraP2 26.3.1", "known_error": "We have no test on bands as narrow as its holes', whose masses depend strongly on the functional, and whose real carriers often hop as small polarons, while in our tests the electrons' masses of 12 semiconductors were 8% off HSE06's."}, "notes": ["A carrier's mass is the harmonic mean over directions.", "The distance to the next band is the least at one k-point, among the states within 0.1 eV of the edge.", "Values are capped at 50 mₑ. A heavier mass is only rough, and the interpolation's noise can make it far too light.", "Coordinates of k are in the reciprocal axes of the conventional cell.", "The remaining notes are on the crystal's structure and ground state.", "The gap of a halide in r²SCAN+rVV10 is typically 25 to 35% too narrow, by our tests."], "caution": "Some of these results are doubtful; see the notes after them.", "structure": {"cell": {"a": 9.254, "b": 5.004, "c": 5.554, "beta": 110.54}, "sites": [["Ge", "2a", 0, 0, 0], ["B", "4i", 0.2027, 0, 0.69], ["F", "4i", 0.163, 0, 0.4203], ["F", "4i", 0.3619, 0, 0.8052], ["F", "8j", 0.137, 0.2237, 0.7658]], "relaxed_in": "r²SCAN+rVV10", "starting_structure": "a calculated one from the Alexandria database"}, "values": {"electron_mass_mₑ": 2.1, "electron_masses_by_direction_mₑ": {"along b": 1.6, "at 4° from c": 1.9, "at 4° from the normal to the bc plane": 4.2}, "electron_density_of_states_mass_mₑ": 2.6, "effective_density_of_conduction_states_at_300_K_per_cm3": 1e+20, "conduction_bottom_at": "zone-boundary point k = (1, 0, 0)", "distance_to_the_next_conduction_band_eV": 0.54, "hole_mass_mₑ": 3.1, "hole_masses_by_direction_mₑ": {"along c": 1.4, "along b": 4.2, "normal to the bc plane": "over 50"}, "hole_density_of_states_mass_mₑ": 7.7, "effective_density_of_valence_states_at_300_K_per_cm3": 5.4e+20, "valence_top_at": "near k = (0.01, 0.48, 0.5)", "distance_to_the_next_valence_band_eV": 0.81}, "ground_state": {"method": "r²SCAN+rVV10", "program": "dft", "energy_above_hull_meV_per_atom": 40, "magnetic_order": "none"}, "notes_on_the_results": {"notes": ["Holes, whose edge lies at a point near k = (0.01, 0.48, 0.5): 1.39 mₑ along c, 4.24 along b and 190 normal to the bc plane, with a harmonic mean of 3.12. Their density-of-states mass, with all bands and valleys, is 7.73 mₑ. At the edge's own wavevector, the next band lies 0.92 eV lower. Among the states within 0.1 eV of the edge, that vertical distance falls to about 0.81 eV.", "HSE06 puts the valence top at zone-boundary point k = (0.5, 0.5, −0.5), so the holes' masses may differ from these.", "The remaining notes are on the crystal's structure and ground state.", "The crystal's relaxation moved far from the starting structure.", "Another structure of this formula, one built by analogy with a form of SnB₂F₈, in space group C2, whose strongest bonds, judged by their lengths, form layers, lies 39 meV per atom below the crystal."]}, "run_times": {"this_property": ["r²SCAN+rVV10 single point with band energies, 5 runs (11 atoms, 72 k-points): from 7 s (bands at 129 k-points) to 9 s (bands at 289 k-points) on 16 vCPUs (AMD EPYC), summing to 38 s.", "r²SCAN+rVV10 single point with band energies (11 atoms, 72 k-points, bands at 1 k-point): 7 s on 4 vCPUs (AMD EPYC).", "BoltzTraP2, band interpolation and Boltzmann transport (11 atoms, 3 bands, 653 irreducible k-points): 10 s on 4 vCPUs (AMD EPYC).", "Together these used 11 vCPU-minutes."]}}